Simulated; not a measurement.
{"formula": "Au3GaSn", "space_group": "P2_1/m", "property": "optical response and colour of a metal", "method": {"name": "r²SCAN", "program": "dft", "known_error": "In our tests on 21 metals, its reflectance near 633 nm missed the measured one by 4 percentage points in the median, but by 19 to 28 in copper, TiN and AuAl₂, and in an earlier test by 38 in VN."}, "notes": ["The spectrum is that of independent particles, without local fields or spin–orbit coupling. The free electrons' damping isn't calculated, but taken as 0.1 eV. The transitions between bands are smeared by 0.1 eV, and their lifetimes, which would smooth peaks and dips, are left out.", "A reflectance is a flat surface's at normal incidence, and the colour is that of its mirror reflection in daylight. They and ε are means over polarisations. The film is free-standing and has that mean ε, and the sunlight is AM1.5G. The sphere is far smaller than the wavelength, and a value for a range is a mean over photon energy.", "r²SCAN puts the filled d bands of Au too high, so any transitions from them begin too low, in a true metal by some tenths of an eV.", "The lowest plasmon is taken as the first energy at which ε₁ rises through zero with an ε₂ under 2, or under 5 if that zero is sharp. The strongest peak of energy loss can lie far higher. Over 8 eV ε₁ often grazes zero, so the plasmon can be many eV wide, and another zero could have counted. Its energy hasn't been tested against measurement."], "values": {"unscreened_plasma_energy_of_free_electrons_eV": 5.93, "least_unscreened_plasma_energy_over_polarisations_eV": 4.97, "polarisation_of_plasmon_and_onset": "in the direction in which the crystal conducts best", "lowest_plasmon_eV": 11.67, "interband_onset_eV": null, "reflectance_percent": {"450 nm": 65, "550 nm": 69, "633 nm": 72, "650 nm": 73}, "permittivity_at_633_nm": {"ε1": -16, "ε2": 21}, "interband_ε2": {"0.5 eV": 86, "0.75 eV": 58, "1 eV": 43, "1.25 eV": 42, "1.5 eV": 32, "2 eV": 20, "3 eV": 11, "5 eV": 4.8}, "plasmonic_quality_−ε1/ε2_at_633_nm": 0.79, "colour_CIELAB": {"L*": 87, "a*": 1, "b*": 3, "C*": 3}, "sunlight_absorbed_by_an_opaque_piece_percent": 27, "daylight_through_a_10_nm_film_percent": 22, "width_of_hyperbolic_range_eV": 0.0, "absorption_of_a_small_sphere_in_water_um2_per_um3": {"400 to 700 nm": 15, "700 to 1350 nm": 3.1}, "mean_interband_ε2_from_800_to_2500_nm": 50}, "structure": {"cell": {"a": 5.566, "b": 4.145, "c": 8.809, "beta": 94.43}, "sites": [["Au", "2e", 0.0339, 0.25, 0.2191], ["Au", "2e", 0.1858, 0.25, 0.5476], ["Au", "2e", 0.7061, 0.25, 0.9641], ["Ga", "2e", 0.2558, 0.25, 0.8506], ["Sn", "2e", 0.6666, 0.25, 0.6454]], "relaxed_in": "r²SCAN", "starting_structure": "a calculated one from the Alexandria database"}, "ground_state": {"method": "r²SCAN", "program": "dft", "energy_above_hull_meV_per_atom": 44, "magnetic_order": "none"}, "notes_on_the_results": {"notes": ["The free electrons' plasma energy is 5.93 eV (6.6 along b, 6.1 at 21° from a and 5.0 at 25° from c). The plasmon is given for light polarised in the direction in which the crystal conducts best. With the transitions between bands, the lowest plasmon lies at 11.67 eV, where that polarisation's ε₁ rises through zero and ε₂, with the free electrons' part, is 1.7.", "For light polarised in the direction in which the crystal conducts best, the ε₂ of the transitions between bands is already over 1 at 0.3 eV, the lowest energy that is looked at, so no onset is given. A clear window, in which it stays under 1 just above the plasmon, is looked for only where the plasmon lies under 5 eV.", "At 633 nm, depending on the polarisation, the reflectance runs from 69 to 74%, a contrast of 4 points by the unrounded values.", "The absorption of a small sphere of it in water has no strong, clear peak between 0.5 and 5 eV, but rises to 106 μm² per μm³ by 5 eV. The sphere's plasmon needs ε₁ near −3.5 and a small ε₂."]}, "run_times": {"this_property": ["r²SCAN single point with independent-particle optics (10 atoms, 320 k-points, 160-point k-mesh for the optics, 145 bands, k·p interpolation between the k-points): 42 s on 16 vCPUs (Intel Xeon)."]}}